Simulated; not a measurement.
{"formula": "LaLuO3", "space_group": "Pnma", "property": "point defect", "of": {"defect": "V on Lu's site"}, "method": {"name": "r²SCAN supercell at one k-point, searched from several starting structures in PBEsol, relaxed in VASP, given its energies by single points in our DFT code, corrected for its size, and set against HSE06's band edges", "program": "VASP 6.6.1 for the supercells' structures, with our DFT code for their energies, our DFT code for the band edges and the permittivity, and pydefect 0.10.1 for the correction", "known_error": "Twenty-nine levels of Ti to Cu, nearly all in tetrahedral semiconductors, were 0.2 eV from measured ones on average, but both in gaps of over 3.5 eV were 0.8 too high; formation energies were 0.5 eV off for Schottky and Frenkel pairs, nearly all in halides, and a like calculation of neutral oxygen vacancies was 0.8 eV off. All those tests but the oxygen vacancies' had VASP's energies for the supercells, and not our DFT code's. The cells weren't relaxed again in our DFT code, which would usually change the energies only slightly. A capture's relaxation and emission peak are more sensitive to that."}, "notes": ["Charges from +2 to −2 were calculated, in a supercell of 80 atoms whose images lie 11.6 Å apart. There, at one mean-value k-point, away from Γ, VASP relaxed 25 defect structures with PBEsol, and then, with r²SCAN, the best at each charge that the defect held. A relaxation stops, often at its first step in the second functional, once it is predicted to gain under 4 meV more in the first or 8 meV in the second, and that gain is counted. One that runs out of steps may have up to 50 meV left. The size correction (after Kumagai and Oba) uses a static permittivity of 27 to 39 by axis.", "The remaining notes are on the crystal's structure and ground state.", "The gap in r²SCAN is typically 20 to 30% too narrow, by our tests."], "caution": "Some of these results are doubtful; see the notes after them.", "values": {"host_band_gap_eV": 6.36, "stable_charges": [2, 1, 0, -1], "transition_levels": [{"charges": "+2/+1", "above_valence_band_eV": 2.22, "below_conduction_band_eV": 4.14}, {"charges": "+1/0", "above_valence_band_eV": 2.87, "below_conduction_band_eV": 3.49}, {"charges": "0/-1", "above_valence_band_eV": 3.88, "below_conduction_band_eV": 2.48}], "formation_energy_with_fermi_level_at_valence_band_top_eV": {"+2": -4.45, "+1": -2.23, "0": 0.64, "-1": 4.52, "-2": 11.04}, "formation_energy_with_fermi_level_in_mid_gap_eV": 0.64, "growth_for_these_energies": {"favours_the_defect": "most", "chemical_potentials_from_elements_at_0_K_eV": {"V": -0.02, "Lu": -2.52}, "in_equilibrium_with": ["solid LaVO₃"]}, "unpaired_electrons": {"+2": 0, "+1": 1, "0": 2, "-1": 3}, "capture_of_a_carrier": {"charge_before": 1, "captures": "electron", "zero_phonon_line_eV": 3.49, "relaxation_energy_eV": 1.06, "mean_phonon_energy_meV": 69, "huang_rhys_factor": 15.3, "classical_barrier_to_nonradiative_capture_eV": 1.39, "emission_peak_if_radiative_eV": 2.43, "emission_width_at_300_K_eV": 0.68}}, "structure": {"cell": {"a": 6.009, "b": 8.373, "c": 5.818}, "sites": [["La", "4c", 0.0491, 0.25, 0.4856], ["Lu", "4a", 0, 0, 0], ["O", "4c", 0.4498, 0.25, 0.62], ["O", "8d", 0.1963, 0.5637, 0.6947]], "relaxed_in": "r²SCAN", "starting_structure": "a calculated one from the Materials Project"}, "ground_state": {"method": "r²SCAN", "program": "our DFT code", "energy_above_hull_meV_per_atom": 0, "magnetic_order": "none"}, "notes_on_the_results": {"notes": ["Aligned by the mean electrostatic potential, HSE06's valence-band top lies 0.96 eV below r²SCAN's, and its conduction-band bottom 0.70 eV above r²SCAN's, whose gap is 4.70 eV with the supercell's settings. Unless it is said below, a deep level stays put while those edges move, so its depth changes by that edge's shift.", "The formation energies and levels are from single points in our DFT code with r²SCAN, at the same k-point, on the structures that VASP relaxed: the perfect cell's and the defect's at charges of +2, +1, 0, −1 and −2. The elements' energies are our DFT code's too, as the chemical potentials are. The structures, the spins, the orbitals that decide which states count and the relaxation that follows a capture are VASP's. So are r²SCAN's own gap and band edges above.", "At a charge of +2, it has 6 O at 1.91 to 1.97 Å, where Lu had 6 O at 2.20 to 2.23 Å. At a charge of +1, with one unpaired electron and 88% of the atoms' spin on one V, it has 6 O at 1.91 to 2.06 Å, where Lu had 6 O at 2.20 to 2.23 Å. At a charge of 0, with two unpaired electrons and 95% of the atoms' spin on one V, it has 6 O at 2.07 to 2.10 Å, where Lu had 6 O at 2.20 to 2.23 Å. At a charge of −1, with three unpaired electrons and 94% of the atoms' spin on one V, it has 6 O at 2.18 Å, where Lu had 6 O at 2.20 to 2.23 Å.", "At a charge of +1 the defect can capture an electron from the conduction-band bottom, which frees 3.49 eV. The atoms then move, by 1.9 amu^½ Å in mass-weighted distance, and give 1.06 eV to phonons, so the emission peaks at 2.43 eV. Of that relaxation, 0.37 eV is the correction for the cell's size, mostly for the ions' polarisation beyond it. The motion and its forces are only those within the cell. By the forces that set off that motion, the phonons' mean energy is 69 meV, and so the Huang–Rhys factor is 15. That makes the band 0.64 eV wide at half its height in the cold, and 0.68 eV at 300 K. The two states' parabolas cross 1.4 eV up, which is the classical barrier to capture without light. Any error in HSE06's gap passes into these energies. Stiff modes rule the phonons' mean energy, so the Huang–Rhys factor is a lower bound. This isn't the light of a transition within V's own d or f shells, which wasn't calculated. In our tests in GaN, this method's emission peaks were 0.15 to 0.9 eV too low.", "Where V has a partly filled d or f shell, its levels are less sure, since r²SCAN misplaces such a shell. Much of the conduction-band bottom lies on La, whose 4f levels r²SCAN misplaces, so the defect's levels are less sure than usual.", "O₂ is taken as no richer than at 1000 K and 1 bar, and all else is at 0 K. With the Fermi level less than 2.23 eV above the valence-band top, or less than 1.84 eV below the conduction-band bottom, its energy is below zero, so it would form until it had pushed the Fermi level back.", "At a charge of −2, where it isn't stable, the last carriers may be the band's own, which only so small a cell holds near the defect. Only the nearest neighbours are listed, so longer bonds may be left out. HSE06 often makes so wide a gap too narrow, by a few tenths of an eV or, in the widest, by over 2 eV, so levels may lie further from one edge or both than is given, and one just inside the true gap may be missed. The edges' error also passes into the formation energies of charged states, and of those with a shallow or localised carrier."]}, "run_times": {"this_property": ["Our DFT code, r²SCAN single point, 7 runs: from 9 s (20 atoms, 36 k-points) to 6.0 min (80 atoms, 1 k-point, spin-polarised) on 4 vCPUs (Intel Xeon), summing to 20 min.", "Our DFT code, HSE06 single point with band energies (20 atoms, 24 k-points, bands at 1 k-point): 79 s on 16 vCPUs (AMD EPYC).", "Our DFT code, r²SCAN single point with band energies (20 atoms, 64 k-points, bands at 4 k-points): 56 s on 4 vCPUs (Intel Xeon).", "Our DFT code, r²SCAN DFPT Γ-point phonons, permittivity and Born charges with their ground state (20 atoms, 36 k-points, further k-points of its own for the field's response): 2.8 min on 4 vCPUs (Intel Xeon 6975P-C).", "pydefect, finite-size charge corrections, 23 runs: 2 to 6 s each on 4 vCPUs, summing to 62 s.", "Its runs, timed or not, include those on the perfect crystal, and any on an element, but not those behind its hull of competing phases."]}}